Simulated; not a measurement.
{"formula": "La3GaO6", "space_group": "Cmc2_1", "property": "point defect", "of": {"defect": "interstitial La"}, "method": {"name": "DD-RSH-CAM supercell at one k-point, with the atoms held where r²SCAN left them after a search in PBEsol, and corrected for its size", "program": "VASP 6.6.1, with our DFT code for the band gap and the permittivities, and pydefect 0.10.1 for the correction", "known_error": "This sort of defect wasn't checked systematically, but donors' levels deeper than 0.1 eV were 0.4 eV from measured ones on average, and anion vacancies' 0.2 eV."}, "notes": ["Charges from +4 to −3 were calculated, in a supercell of 60 atoms whose images lie 9.5 Å apart. There, at one mean-value k-point, away from Γ, VASP relaxed 21 defect structures with PBEsol, and then, with r²SCAN, the best at each charge that the defect held. A relaxation stops, often at its first step in the second functional, once it is predicted to gain under 4 meV more in the first or 8 meV in the second, and that gain is counted. One that runs out of steps may have up to 50 meV left. The size correction (after Kumagai and Oba) uses a static permittivity of 16.4 to 18.5 by axis.", "Where La has a partly filled d or f shell, its levels are less sure, since its structures and spins come from semilocal functionals, and a hybrid too can misplace such a shell. Much of the conduction-band bottom lies on La, whose 4f levels r²SCAN misplaces, so the defect's levels are less sure than usual.", "Only its likeliest places were calculated, so a lower one may have been missed. Only the nearest neighbours are listed, so longer bonds may be left out.", "In our tests on nine oxides of Zn, Cd or main-group metals, DD-RSH-CAM's gap was always wider than the measured one, by 0.7 eV on average. So this gap may be too wide, and levels may lie nearer one edge or both than is given.", "The remaining notes are on the crystal's structure and ground state.", "The gap in r²SCAN is typically 20 to 30% too narrow, by our tests."], "caution": "Some of these results are doubtful; see the notes after them.", "structure": {"cell": {"a": 9.404, "b": 11.829, "c": 5.684}, "sites": [["La", "4a", 0, 0.1053, 0], ["La", "8b", 0.1937, 0.3929, 0.0375], ["Ga", "4a", 0, 0.3085, 0.5752], ["O", "4a", 0, 0.286, 0.2537], ["O", "4a", 0, 0.4547, 0.6992], ["O", "8b", 0.1516, 0.2402, 0.7365], ["O", "8b", 0.159, 0.0114, 0.2719]], "relaxed_in": "r²SCAN", "starting_structure": "a calculated one from the Materials Project"}, "values": {"host_band_gap_eV": 6.74, "stable_charges": [3, 1, -3], "further_charges_may_be_stable": true, "transition_levels": [{"charges": "+3/+1", "above_valence_band_eV": 4.07, "below_conduction_band_eV": 2.67}, {"charges": "+1/-3", "above_valence_band_eV": 5.52, "below_conduction_band_eV": 1.22}]}, "ground_state": {"method": "r²SCAN", "program": "our DFT code", "energy_above_hull_meV_per_atom": 0, "magnetic_order": "none"}, "notes_on_the_results": {"notes": ["VASP then ran DD-RSH-CAM on seven of the defect's structures and on the perfect cell, with the atoms held. Those are the states that were stable in r²SCAN or might become so, with any other spin that lay lowest in PBEsol but that neither of the two could hold, and the hybrid hasn't tested any other charge. The valence-band top is the perfect cell's highest level, moved by r²SCAN's step from its k-point to the true top, and the gap of 6.7 eV is DD-RSH-CAM's by our DFT code. DD-RSH-CAM's share of exact exchange falls from 100% at short range to 25% at long range, which is the inverse of the crystal's electronic permittivity, and is half way between at 0.3 Å.", "As the Fermi level rises through the gap, the defect's charge goes from +3 to +1, then −3. (+3/+1) lies 4.07 eV above the valence-band top and 2.67 eV below the conduction-band bottom. It takes more than one electron at once (negative U), and there the charge +2 lies 0.57 eV higher. (+1/−3) lies 5.52 eV above the valence-band top and 1.22 eV below the conduction-band bottom. It takes more than one electron at once (negative U), and there the charge 0 lies 0.32 eV higher, −1 lies 0.06 eV higher and −2 lies 0.61 eV higher.", "Counting from the valence-band top, the study from r²SCAN's energies, in HSE06's gap of 5.5 eV, has (+3/+1) at 2.96 eV; (+1/−3) at 4.44 eV. That puts (+3/+1) 2.52 eV and (+1/−3) 1.04 eV below HSE06's conduction-band bottom.", "At a charge of +3, it has 5 O at 2.15 to 2.60 Å, and one Ga atom has moved 1.6 Å away from it. At a charge of +1, it has 4 O at 2.25 to 2.62 Å, and one Ga atom has moved 1.8 Å away from it. At a charge of −3, it has 4 O at 2.16 to 2.48 Å, and 2 O atoms have moved 1.7 Å off their sites.", "At a charge of −3, DD-RSH-CAM leaves a force of 0.7 eV/Å, net of any in the perfect cell, on an atom, so that state might gain up to some tenths of an eV by relaxing."]}, "run_times": {"this_property": ["Our DFT code, r²SCAN DFPT permittivity and Born charges with their ground state (20 atoms, 32 k-points, further k-points of its own for the field's response): 18 s on 16 vCPUs (AMD EPYC).", "Our DFT code, RPA@r²SCAN dielectric matrix at one q-point with its ground state (20 atoms, 2 k-points, 1,319 empty bands, 150 eV screening cutoff): 31 s on 16 vCPUs (AMD EPYC).", "Our DFT code, DD-RSH-CAM single point (20 atoms, 16 k-points): 76 s on 16 vCPUs (AMD EPYC).", "Our DFT code, DD-RSH-CAM's screened stand-in single point with band energies (20 atoms, 16 k-points, bands at 1 k-point): 82 s on 16 vCPUs (AMD EPYC).", "Our DFT code, r²SCAN single point (20 atoms, 32 k-points): 17 s on 4 vCPUs (AMD EPYC).", "Our DFT code, HSE06 single point with band energies (20 atoms, 16 k-points, bands at 1 k-point): 1.8 min on 16 vCPUs (AMD EPYC).", "Our DFT code, r²SCAN single point with band energies (20 atoms, 54 k-points, bands at 4 k-points): 24 s on 4 vCPUs (AMD EPYC).", "Our DFT code, r²SCAN DFPT Γ-point phonons, permittivity and Born charges with their ground state (20 atoms, 32 k-points, further k-points of its own for the field's response): 55 s on 16 vCPUs (AMD EPYC).", "pydefect, finite-size charge corrections, 33 runs: 2 to 3 s each on 4 vCPUs, summing to 71 s.", "Its runs, timed or not, include those on the perfect crystal, and the semilocal search for the defect's structures."]}}